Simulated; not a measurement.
{"material": "amorphous SiO₂/largely crystalline HfO₂ with an oxide layer of 75% Y and 25% Ti", "family": "dipole layers between amorphous silica and largely crystalline hafnia", "design": {"dopant": "Ti", "codopant": "Y", "share": 75}, "added_cations_1e14_per_cm2": {"Ti": 1.81, "Y": 5.44}, "method": "Learned potentials made this structure. NEP89 quenched the two films, and PET-MAD relaxed them, and then, with every mass set to 25 u, melted the middle of the stack at 5000 K, held it at 3200 K for 4.5 ps, cooled it to 1400 K in 9 ps and then to 100 K, and relaxed it. r²SCAN at 500 eV (PAW, Γ point, dipole correction) then relaxed it for up to 12 steps, towards 0.12 eV/Å. Atoms tagged 0 stayed where the potentials put them, and those tagged 2 moved as one body. The undoped stacks' and crystalline oxides' values were calculated beforehand in the DFT code, with the same PAW files. A threshold shift is the vacuum step of a blank, which is the same stack with a layer of HfO₂, less this stack's.", "check_against_measurements": "This method missed its check: for six elements, differences between mean shifts were 0.32 V off, where 0.25 was allowed and predicting no change gives 0.44. That supports a large change's direction, and not its size. The other quantities are unchecked. Measured with Ti alone, in other stacks: about +0.25 V for 1 nm of its oxide (Maeng et al., Applied Physics Letters 96, 082905, 2010). Measured with Y alone, in other stacks: −0.14 V for 0.1 nm of its oxide, and −0.22 V for 0.7 nm (Zheng et al., IEEE Transactions on Electron Devices, 2022).", "limits": "There is no silicon channel, gate metal or fixed charge, and the layer was put at the interface by hand. The potentials have no explicit long-range electrostatics. PET-MAD's energies favour large dipoles more than r²SCAN's do, so it probably exaggerates differences between layers. The slab's free faces can set its gap. The melt's height is fixed by an assumed volume for each oxide, which the added thickness mostly repeats.", "note": "This is one small glass. Its step scatters from glass to glass by 0.6 to 1.2 V, depending on the layer, so only the mean of many is a prediction. A state's shares are as the DFT code divides it among the atoms, and another division would give other shares.", "zero_of_the_shifts": "The blank only adds HfO₂ to HfO₂, which should shift nothing, yet its vacuum step lies 0.26 ± 0.05 V from that of the stack with no layer, for an unknown cause. So the zero of these shifts is unsure by about that much, and those from the blank were mostly more negative than the measured ones. This layer's mean shift is negative from the blank and positive from the stack with no layer, so the calculation doesn't show which way it moves a threshold.", "threshold_shift_of_all_cells_V": {"mean": -0.217, "standard_error": 0.07, "cells": 128, "mean_from_the_stack_with_no_layer": 0.047}, "r2SCAN": {"vacuum_step_hafnia_less_silica_eV": -0.601, "slab_gap_eV": 3.329, "highest_filled_state_shares": {"O": 0.95, "Si": 0.0, "Hf": 0.05, "Y": 0.0, "Ti": 0.0}, "lowest_empty_state_shares": {"O": 0.23, "Si": 0.0, "Hf": 0.04, "Y": 0.02, "Ti": 0.7}, "threshold_shift_V": -0.768, "largest_force_left_eV_per_angstrom": 0.077, "dopants": {"Ti": {"effective_coordination_number": 3.98, "oxygen_bond_angstrom": 1.836, "share_of_its_oxygens_on_Si": 0.25, "share_of_its_oxygens_on_Hf": 0.5}, "Y": {"effective_coordination_number": 5.01, "oxygen_bond_angstrom": 2.253, "share_of_its_oxygens_on_Si": 0.58, "share_of_its_oxygens_on_Hf": 0.38}}, "Si_O_Si_bridges": 39, "oxygens_on_one_Si": 18, "O_O_bonds": 0}, "structure_from_the_learned_potentials": {"cell_angstrom": [10.5, 10.5, 29.0], "elements": "O O Si O O O O Si Si O O Si O O O Si O O Si Si Si O O Si O O O Si O O Si Si O O O O O Si Si O O O Si Si O O Si O O Si O O O O O O O O O Si O Si Si O O O O Si Si O O Si Hf O O O Hf Hf O O O Hf O Hf O Hf Hf O O Hf Hf O O O O Hf O O O O Hf Hf O Hf Hf O O O O O O O O O Hf Hf Hf Hf O O O O O Hf O O Hf O O O O Hf O O O Hf Hf O O O Hf O O O O O O Y Ti Y O O O Y O O Ti O Y O O O Y Y O", "tags": "100010111010110001101101111100110011101101010001000101011110010100001000112212121111212222222122211212122112112211121222122111111112122211221221111111111111111111111", "positions_angstrom": [[1.677, 10.19, 12.869], [0.514, 7.755, 7.964], [7.578, 5.099, 6.003], [5.448, 2.96, 7.357], [8.516, 9.394, 12.915], [6.96, 9.418, 5.786], [1.088, 7.559, 19.126], [1.471, 3.876, 12.804], [2.984, 0.31, 9.552], [1.35, 4.02, 5.418], [0.656, 8.263, 16.551], [0.034, 3.964, 6.403], [1.699, 0.868, 10.446], [3.991, 10.1, 10.566], [3.249, 5.728, 5.649], [6.077, 6.374, 8.257], [7.47, 6.648, 5.429], [9.798, 6.077, 9.73], [1.071, 0.887, 11.946], [3.808, 7.034, 6.413], [6.186, 3.189, 10.459], [7.072, 4.368, 11.192], [5.039, 7.69, 5.584], [9.122, 6.677, 13.082], [0.104, 6.822, 12.281], [7.895, 10.401, 10.497], [7.344, 2.322, 9.677], [6.735, 6.007, 11.346], [6.71, 7.757, 7.69], [0.316, 5.029, 7.594], [7.848, 0.847, 9.173], [6.021, 1.934, 13.098], [4.504, 6.445, 7.787], [2.979, 3.756, 7.49], [1.469, 2.263, 12.689], [4.949, 0.919, 13.77], [2.753, 4.633, 12.321], [4.164, 3.02, 8.314], [1.361, 5.974, 19.097], [8.049, 6.845, 11.864], [4.05, 3.232, 5.166], [1.62, 6.038, 9.897], [5.555, 2.891, 5.751], [8.472, 0.166, 11.982], [9.461, 0.794, 8.597], [3.743, 1.508, 8.722], [9.966, 0.881, 7.067], [2.437, 6.464, 15.461], [0.534, 10.145, 6.755], [2.902, 4.169, 5.899], [2.411, 9.718, 8.494], [6.269, 6.407, 9.846], [6.595, 4.036, 5.239], [5.478, 2.276, 11.608], [0.008, 2.388, 6.791], [3.481, 7.389, 17.801], [6.518, 3.271, 13.858], [5.6, 6.24, 12.415], [3.09, 7.919, 13.235], [0.559, 6.25, 8.605], [9.084, 4.483, 5.837], [3.69, 7.335, 16.158], [1.488, 8.949, 7.408], [4.905, 3.732, 9.602], [8.576, 0.774, 6.257], [6.12, 1.372, 5.576], [6.996, 5.216, 7.538], [7.029, 0.372, 6.512], [0.342, 5.816, 10.97], [2.605, 8.134, 6.523], [6.599, 0.377, 8.136], [6.583, 7.89, 6.065], [9.387, 6.967, 16.768], [0.329, 2.244, 19.615], [6.546, 5.53, 23.826], [1.627, 0.282, 22.02], [1.949, 1.806, 18.477], [2.738, 9.029, 22.302], [6.12, 2.14, 16.393], [9.404, 3.78, 21.821], [3.825, 4.158, 15.298], [2.056, 4.325, 16.123], [0.763, 10.489, 18.547], [4.335, 3.821, 19.567], [4.104, 2.032, 23.79], [1.926, 8.92, 18.008], [0.151, 0.278, 23.407], [4.157, 0.282, 21.826], [9.352, 2.031, 23.781], [2.741, 2.031, 22.311], [7.988, 5.529, 22.298], [9.351, 5.534, 23.777], [6.547, 9.025, 23.826], [3.057, 1.989, 20.166], [1.295, 2.03, 23.834], [5.402, 0.276, 23.411], [4.154, 3.779, 21.827], [8.787, 5.268, 13.735], [9.831, 0.033, 15.185], [6.873, 3.777, 22.019], [4.495, 7.325, 19.684], [5.401, 7.277, 23.404], [6.038, 7.274, 18.254], [5.402, 3.778, 23.412], [7.99, 2.029, 22.304], [5.401, 5.526, 19.971], [1.029, 4.176, 14.352], [1.624, 3.78, 22.021], [5.774, 4.074, 18.0], [3.12, 9.084, 19.982], [9.401, 7.278, 21.815], [6.874, 0.278, 22.017], [9.013, 2.647, 15.324], [8.31, 8.657, 16.639], [4.574, 0.175, 19.713], [0.149, 3.779, 23.41], [9.494, 3.808, 19.803], [2.738, 5.531, 22.304], [1.294, 5.532, 23.828], [9.406, 0.283, 21.819], [8.075, 5.223, 20.26], [4.152, 7.277, 21.82], [6.546, 2.026, 23.83], [9.608, 0.509, 19.703], [8.239, 1.983, 20.163], [0.985, 5.472, 17.535], [6.969, 2.165, 18.194], [3.382, 0.338, 17.962], [2.981, 3.535, 17.996], [2.852, 5.659, 19.853], [0.355, 5.168, 20.011], [0.149, 7.279, 23.402], [8.651, 7.106, 18.55], [1.621, 7.28, 22.01], [4.104, 9.027, 23.776], [7.988, 9.028, 22.296], [7.14, 5.565, 18.571], [6.149, 0.047, 18.067], [6.872, 7.279, 22.009], [1.296, 9.026, 23.826], [7.28, 8.821, 18.484], [9.353, 9.03, 23.772], [4.102, 5.532, 23.782], [8.781, 1.002, 17.794], [5.5, 2.085, 19.62], [8.332, 3.721, 18.164], [0.222, 4.334, 11.739], [5.062, 0.31, 16.074], [8.389, 9.403, 14.844], [3.873, 9.761, 12.59], [1.041, 2.352, 16.648], [9.92, 0.956, 11.915], [7.554, 1.311, 12.753], [3.887, 5.928, 13.565], [3.324, 8.948, 15.852], [8.402, 9.421, 19.988], [9.854, 1.508, 16.291], [7.813, 5.698, 16.525], [1.314, 8.38, 14.407], [9.414, 7.616, 14.448], [6.74, 9.903, 15.062], [5.68, 8.992, 20.007], [5.999, 4.353, 15.749], [8.806, 3.279, 13.289], [5.004, 6.645, 15.567]]}, "structure_after_r2SCAN": {"cell_angstrom": [10.5, 10.5, 29.0], "elements": "O O Si O O O O Si Si O O Si O O O Si O O Si Si Si O O Si O O O Si O O Si Si O O O O O Si Si O O O Si Si O O Si O O Si O O O O O O O O O Si O Si Si O O O O Si Si O O Si Hf O O O Hf Hf O O O Hf O Hf O Hf Hf O O Hf Hf O O O O Hf O O O O Hf Hf O Hf Hf O O O O O O O O O Hf Hf Hf Hf O O O O O Hf O O Hf O O O O Hf O O O Hf Hf O O O Hf O O O O O O Y Ti Y O O O Y O O Ti O Y O O O Y Y O", "tags": "100010111010110001101101111100110011101101010001000101011110010100001000112212121111212222222122211212122112112211121222122111111112122211221221111111111111111111111", "positions_angstrom": [[1.72, 10.067, 12.749], [0.514, 7.755, 7.964], [7.578, 5.099, 6.003], [5.448, 2.96, 7.357], [8.635, 9.23, 12.744], [6.96, 9.418, 5.786], [1.114, 7.599, 18.805], [1.513, 3.736, 12.603], [3.023, 0.294, 9.562], [1.35, 4.02, 5.418], [0.86, 8.33, 16.204], [0.034, 3.964, 6.403], [1.76, 0.917, 10.429], [4.009, 10.064, 10.572], [3.249, 5.728, 5.649], [6.077, 6.374, 8.257], [7.47, 6.648, 5.429], [9.793, 6.067, 9.699], [1.074, 0.779, 11.889], [3.808, 7.034, 6.413], [6.251, 3.17, 10.328], [7.168, 4.332, 11.052], [5.039, 7.69, 5.584], [9.094, 6.599, 12.99], [0.106, 6.74, 12.224], [7.851, 10.302, 10.392], [7.444, 2.332, 9.574], [6.764, 5.937, 11.296], [6.71, 7.757, 7.69], [0.316, 5.029, 7.594], [7.861, 0.82, 9.136], [6.066, 1.82, 12.885], [4.504, 6.445, 7.787], [2.979, 3.756, 7.49], [1.219, 2.152, 12.753], [4.988, 0.829, 13.548], [2.863, 4.219, 11.976], [4.164, 3.02, 8.314], [1.433, 6.021, 18.782], [8.043, 6.836, 11.769], [4.05, 3.232, 5.166], [1.631, 6.029, 9.865], [5.555, 2.891, 5.751], [8.509, 0.017, 11.848], [9.461, 0.794, 8.597], [3.743, 1.508, 8.722], [9.966, 0.881, 7.067], [2.598, 6.483, 15.188], [0.534, 10.145, 6.755], [2.902, 4.169, 5.899], [2.411, 9.718, 8.494], [6.23, 6.406, 9.843], [6.595, 4.036, 5.239], [5.563, 2.167, 11.389], [0.008, 2.388, 6.791], [3.647, 7.663, 17.356], [6.571, 3.188, 13.568], [5.666, 6.042, 12.417], [2.944, 7.605, 12.74], [0.559, 6.25, 8.605], [9.084, 4.483, 5.837], [3.889, 7.402, 15.727], [1.488, 8.949, 7.408], [4.948, 3.774, 9.55], [8.576, 0.774, 6.257], [6.12, 1.372, 5.576], [6.996, 5.216, 7.538], [7.029, 0.372, 6.512], [0.352, 5.765, 10.908], [2.605, 8.134, 6.523], [6.599, 0.377, 8.136], [6.583, 7.89, 6.065], [9.569, 6.973, 16.59], [0.445, 2.283, 19.277], [6.69, 5.558, 23.478], [1.771, 0.31, 21.672], [2.043, 1.832, 18.144], [2.882, 9.057, 21.954], [6.232, 2.154, 16.053], [9.548, 3.808, 21.473], [3.93, 4.113, 15.028], [2.192, 4.358, 15.879], [0.848, 10.543, 18.22], [4.472, 3.85, 19.216], [4.248, 2.06, 23.442], [1.994, 8.962, 17.75], [0.296, 0.307, 23.059], [4.301, 0.311, 21.478], [9.497, 2.06, 23.433], [2.885, 2.06, 21.962], [8.132, 5.557, 21.95], [9.495, 5.563, 23.429], [6.692, 9.053, 23.478], [3.184, 1.981, 19.806], [1.439, 2.058, 23.486], [5.547, 0.304, 23.063], [4.299, 3.807, 21.478], [8.737, 5.158, 13.54], [9.872, 0.095, 14.876], [7.018, 3.805, 21.671], [4.601, 7.372, 19.324], [5.545, 7.305, 23.056], [6.14, 7.31, 17.917], [5.546, 3.806, 23.064], [8.134, 2.057, 21.955], [5.498, 5.563, 19.632], [1.238, 4.356, 14.078], [1.768, 3.808, 21.672], [5.874, 4.114, 17.636], [3.213, 9.106, 19.652], [9.546, 7.307, 21.466], [7.018, 0.306, 21.668], [9.11, 2.705, 14.992], [8.541, 8.732, 16.463], [4.687, 0.217, 19.368], [0.293, 3.808, 23.061], [9.598, 3.835, 19.456], [2.882, 5.56, 21.956], [1.438, 5.56, 23.48], [9.55, 0.312, 21.471], [8.186, 5.227, 19.918], [4.296, 7.305, 21.472], [6.691, 2.054, 23.482], [9.705, 0.558, 19.366], [8.358, 2.029, 19.82], [1.01, 5.556, 17.218], [7.079, 2.203, 17.825], [3.461, 0.33, 17.592], [3.065, 3.584, 17.701], [2.966, 5.769, 19.424], [0.497, 5.167, 19.712], [0.293, 7.307, 23.053], [8.736, 7.127, 18.321], [1.765, 7.308, 21.661], [4.248, 9.056, 23.428], [8.132, 9.056, 21.948], [7.239, 5.597, 18.249], [6.256, 0.085, 17.765], [7.016, 7.307, 21.661], [1.44, 9.054, 23.478], [7.379, 8.851, 18.194], [9.497, 9.058, 23.423], [4.246, 5.56, 23.433], [8.892, 1.06, 17.45], [5.616, 2.126, 19.266], [8.445, 3.757, 17.811], [0.248, 4.256, 11.582], [5.134, 0.317, 15.779], [8.482, 9.375, 14.679], [3.935, 9.461, 12.565], [1.153, 2.416, 16.319], [9.939, 0.786, 11.697], [7.599, 1.159, 12.618], [3.792, 5.68, 13.259], [3.708, 8.929, 15.085], [8.512, 9.47, 19.668], [9.955, 1.567, 15.956], [7.984, 5.78, 16.254], [1.298, 8.175, 14.028], [9.451, 7.509, 14.337], [6.83, 9.834, 14.849], [5.775, 9.027, 19.688], [6.162, 4.437, 15.373], [8.816, 3.19, 12.945], [5.152, 6.559, 15.238]]}, "run_times": ["melt and quench of 2 cells with the learned potential PET-MAD, 64 runs (165 atoms): 2,120 to 9,281 s each on 4 vCPUs (AMD EPYC, Intel Xeon).", "r²SCAN relaxation, 128 runs (165 atoms): 113 to 1,138 s each on 16 vCPUs (AMD EPYC, Intel Xeon).", "HSE06 single point, 4 runs (165 atoms): 720 to 931 s each on 16 vCPUs (Intel Xeon)."]}